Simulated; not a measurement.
{"formula": "MgGaBi2", "space_group": "P4/mmm", "property": "orbital make-up of the electronic states", "method": {"name": "r²SCAN+rVV10, with Löwdin's projections of the states", "program": "our DFT code", "known_error": "In our tests on 61 crystals, our DFT code and VASP agreed within 0.05 eV on a centre and 1 point on a share nine times in ten, but another choice of orbitals often changes a share by 10 to 60% of itself, and typically moves a centre by 0.1 eV, or by 0.3 for an early metal's d and 0.7 for a metal's p."}, "notes": ["Our DFT code projects the states on free atoms' orbitals, made orthogonal by Löwdin's method, and our own script averages over energy, so counts and shares are approximate.", "A shell's centre is the mean energy of the middle 80% of its filled states, over all its element's atoms, and its marks are the means around their 10% and 90% points. Its count includes its share of the bonds, so a formally empty shell has one too.", "Energies are from the Fermi level, and states are counted down to −17 eV. A shell may have gaps between its marks, so its centre is a mean and needn't be a level. Weight in a distant band can pull a mark far out, and the centre too.", "Densities of states are of both spins, and are converged to about 5%, except beside narrow peaks and in dips. Those at the Fermi level are averaged over about 0.1 eV, so beside a steep edge they take in its tail.", "The rest of the states lies in shells that aren't named, such as most elements' outer s, or in no orbital, as between the atoms. Most metals' empty p shells aren't projected on, so their neighbours' counts and shares take in part of that weight.", "These states are calculated without spin–orbit coupling, which would split Bi 6p."], "structure": {"cell": {"a": 3.967, "c": 6.555}, "sites": [["Mg", "1a", 0, 0, 0], ["Ga", "1b", 0, 0, 0.5], ["Bi", "2h", 0.5, 0.5, 0.2456]], "relaxed_in": "r²SCAN+rVV10", "starting_structure": "a calculated one from the Alexandria database"}, "values": {"filled_shells": {"Ga 4s": {"electrons_per_atom": 1.7, "centre_eV": -4.96, "lower_mark_eV": -7.7, "upper_mark_eV": -1.0}, "Ga 4p": {"electrons_per_atom": 1.7, "centre_eV": null, "lower_mark_eV": null, "upper_mark_eV": -0.7}, "Bi 6s": {"electrons_per_atom": 1.9, "centre_eV": -10.86, "lower_mark_eV": -12.4, "upper_mark_eV": -5.4}, "Bi 6p": {"electrons_per_atom": 3.4, "centre_eV": -2.88, "lower_mark_eV": -6.6, "upper_mark_eV": -0.5}}, "states_at_the_fermi_level_per_eV_per_atom": 0.54, "mean_states_per_eV_per_atom_in_ranges_from_the_fermi_level": {"−1.5 to 0 eV": 0.49, "−0.3 to 0 eV": 0.54, "0 to 0.3 eV": 0.46, "0 to 1.5 eV": 0.45}, "shares_at_the_fermi_level_percent": {"Bi 6p": 61, "Ga 4p": 14, "Ga 4s": 8, "Bi 6s": 3, "the rest": 15}, "states_at_the_fermi_level_per_eV_per_atom_of_its_element": {"Ga 4s": 0.18, "Ga 4p": 0.3, "Bi 6s": 0.029, "Bi 6p": 0.66}}, "ground_state": {"method": "r²SCAN+rVV10", "program": "our DFT code", "energy_above_hull_meV_per_atom": 204, "magnetic_order": "none"}, "notes_on_the_results": {"notes": ["Part of Ga 4p lies far down, among the s bands, which pull its lower mark down to −11.7 eV, and can pull its centre too, which comes out at −3.95 eV, so neither is given as a value.", "Within 1.5 eV of the Fermi level the density of states, per eV and atom and averaged over about 0.1 eV, is highest (0.55) at −0.05 eV. Within 1.5 eV of the Fermi level it is lowest (0.39) at +0.75 eV."]}, "run_times": {"this_property": ["Our DFT code, r²SCAN+rVV10 single point with density of states (4 atoms, 486 k-points, 2,890-point k-mesh for the density of states): 30 s on 4 vCPUs (Intel Xeon)."]}}